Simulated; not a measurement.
{"film": "amorphous In–Ga oxide (In:Ga = 2:1)", "defect": "one added H", "method": "Plane-wave PAW DFT in VASP 6.6.1, with the potentials In_d, Ga_d_GW, Zn, O and H, at 450 eV, in a periodic amorphous cell of about 72 metal atoms, made self-consistent at the one k-point (¼, ¼, ¼). Each run begins with a rough one in PBEsol, which in a charged cell gives a BRMIX warning, as it starts from neutral atoms. Every run is a single point at a structure that r²SCAN relaxed in our DFT code, in a cell that a learned potential had quenched. A defect's structure is a minimum from a search about one site. It needn't be the lowest there, nor its charge the stable one. The cell has one defect for about 100 O, and a uniform background cancels any charge. Its O are matched to the perfect film's by the least movement, which also names any vacant site, and a distance from the defect is from the nearest of that site and its H. r²SCAN and LAK are meta-GGAs, and HSE06 is a screened hybrid. A shift is a core electron's binding energy, as XPS sees it, less its element's mean in the perfect cell. An initial-state shift has no hole, and is that of the depth of r²SCAN's 1s level, for the metals too. A shift with the hole comes from the cost in total energy of taking an electron from one atom's O 1s, In 3d, Ga 2p or Zn 2p shell and out of the cell, while the valence electrons relax, without spin, and the atoms and the other core electrons are held. That cost less the 1s level's depth is set against its mean over eight O, or two atoms of that metal, drawn at random from the perfect cell, and the difference is added to the initial-state shift. A defect's cell is aligned with the perfect one on the levels of the half of the atoms that lie furthest from the defect. The atoms described are any hydroxyl's O, the nearest metal to any H on metal and, where electrons are trapped, the nearby metal or pair of metals whose spheres gain most s electrons in r²SCAN. Beside an H, those must also match the metals that hold the electrons in our DFT code. If that leaves no O or no metal, the most changed one is added, which is that within 4 Å whose 1s level the defect moves most, up or down. In, Ga and Zn count as bonded to O within 2.65, 2.35 and 2.5 Å, and to H within 2.45, 2.2 and 2.25, and H to O within 1.3.", "film's_making": "The film is modelled by 8 cubic, periodic and stoichiometric cells of 180 atoms, with no surface and no hydrogen of their own. A learned potential cooled each from a melt, at 10 K/ps from 1,900 to 700 K, at no pressure. r²SCAN relaxed the cells to zero pressure, though a cube keeps a shear stress of about 1 GPa, and aged them: it put a vacancy (neutral, and +2) or a proton at each O, or a hydride beside each metal atom, relaxed, undid that and relaxed again, and kept any form that was over 0.04 eV lower with no O–O or metal–metal bond. A wider search can still find lower ones. A sputtered or ALD film isn't made so, and its structure may differ.", "known_errors": "An initial-state shift can have the wrong sign beside a defect: in our first 450 or so defects, r²SCAN's hole added 0.4 to 1.0 eV at a hydroxyl, and took 0.3 to 1.0 eV from a metal with trapped electrons, 0.2 ± 0.1 from a hydride's metal and 0.1 ± 0.2 from an O beside a vacancy. Beside a charged defect that was alone, with no free carriers, the shifts would be roughly 0.2 eV higher for each positive charge and lower for each negative one, which can be 100% of them, and that isn't added. The few drawn atoms leave the zero of the shifts with a hole unsure by about 0.04 eV, or 8% of a shift of 0.5 eV. In five defects' cells, a cutoff of 600 eV or four k-points moved r²SCAN's shifts by at most 0.01 eV, or 2% of their mean size. Between gases, such shifts were within about 5% of those of PySCF with all electrons, though each metal had only two or three gases. No larger cell was tried, and no second code has repeated a film.", "lab_check": "Against hydroxyls' measured O 1s shifts in eight crystalline hydroxides and oxyhydroxides, r²SCAN's were 14% (0.16 eV) off on average, mostly too small, which passes our bar of 25%. LAK's and HSE06's were 12% off. In amorphous InGaZnO₄, ZnGa₂O₄ and ZnAl₂O₄, seven separations of O 1s from a metal's line, less the same in that metal's own oxide, were 92% (0.23 eV) off in r²SCAN, which misses that bar, though the sources themselves scatter by 0.1 to 0.3 eV. The shifts of metal–metal bonds in GaSe and InSe had the right sign and were 33% too small, but are too few for a test. No shift at a vacancy or a hydride was checked.", "series": "XPS shifts: added H atoms in amorphous In–Ga oxide (In:Ga = 2:1)", "cell": {"name": "cell 7, site 147", "atoms_with_no_defect": "In48 Ga24 O108", "side_Å": 13.21, "film's_density_g/cm³": 6.44}, "charge": "+1", "hydrogen_is": "a hydroxyl", "atoms_within_4_Å_of_the_defect_or_described_below,_by_their_numbers_in_this_cell,_xyz_in_Å": "H 180: 0.00 0.00 0.00; O 78: -0.07 -0.34 0.91; Ga 67: 1.83 -1.05 1.17; O 177: -2.34 0.37 -0.74; O 95: 1.70 0.85 -1.64; O 140: 1.61 -1.93 -0.55; In 12: -2.26 -1.07 0.79; Ga 70: 2.04 1.99 -0.23; In 6: -1.67 2.35 -0.39; O 145: 2.81 0.70 0.83; O 144: 0.56 3.00 0.23; O 147: -1.68 1.99 1.67; In 10: -0.44 0.81 2.97; O 152: -1.81 -2.75 -0.33; O 158: 1.60 -0.16 3.00; In 11: 0.20 -3.45 -0.21; O 116: -2.24 -0.51 2.79; O 96: -0.71 2.74 -2.25; O 81: 0.93 -2.98 1.84; In 29: 0.85 1.63 -3.35", "atoms": [{"line": "O 1s of atom 78", "is": "a hydroxyl's O", "neighbours_(and_how_many_O_each_metal_has)": "Ga at 2.04 Å (6 O), In at 2.32 Å (5 O), In at 2.39 Å (6 O); H at 0.971 Å", "from_the_defect_Å": 0.97, "in_the_perfect_film": "Ga at 1.92 Å (5 O), In at 2.12 Å (6 O), In at 2.17 Å (5 O)", "moved_from_there_Å": 0.23, "initial-state_shift_in_r²SCAN_eV": 1.06, "of_which_the_change_from_the_perfect_film_eV": 1.62, "shift_with_the_hole_eV": {"r²SCAN": 1.82, "LAK": 1.96, "HSE06": 1.82}}, {"line": "In 3d of atom 10", "is": "the most changed metal within 4 Å", "neighbours": "O at 2.11, 2.13, 2.15, 2.24, 2.25 and 2.39 Å; nearest metal In at 3.35 Å", "from_the_defect_Å": 3.11, "in_the_perfect_film": "O at 2.12, 2.13, 2.14, 2.20, 2.32 and 2.32 Å; nearest metal In at 3.24 Å", "moved_from_there_Å": 0.08, "initial-state_shift_in_r²SCAN_eV": 0.39, "of_which_the_change_from_the_perfect_film_eV": 0.46, "shift_with_the_hole_eV": {"r²SCAN": 0.35, "LAK": 0.38, "HSE06": 0.38}}], "other_atoms_within_4_Å": {"columns": "the atom (and its neighbours), its distance from the defect in Å, its initial-state shift in r²SCAN, and the change in that from the perfect film, in eV", "rows": ["Ga 67 (6 O, was 5 O) 2.41 0.16 0.26", "O 177 (In2Ga) 2.48 0.25 0.21", "O 95 (In2Ga) 2.51 0.13 0.14", "O 140 (In2Ga) 2.57 -0.37 0.12", "In 12 (5 O) 2.63 0.38 0.34", "Ga 70 (4 O) 2.86 0.04 0.08", "In 6 (6 O) 2.91 -0.04 0.11", "O 145 (InGa2) 3.01 0.28 0.10", "O 144 (In3Ga) 3.06 0.64 0.01", "O 147 (In2Ga) 3.09 -0.01 0.20", "O 152 (In3Ga) 3.31 0.58 0.11", "O 158 (In3Ga) 3.40 0.37 0.42", "In 11 (5 O) 3.46 0.28 0.12", "O 116 (In3Ga) 3.61 0.52 0.34", "O 96 (In4) 3.62 0.21 0.02", "O 81 (In2Ga2, was In2Ga) 3.62 -0.09 0.18", "In 29 (5 O) 3.82 0.19 0.03"]}, "initial-state_shifts_in_r²SCAN_of_the_cell's_107_O_other_than_a_hydroxyl's": {"mean_change_from_the_perfect_film_of_the_11_within_4_Å_eV": 0.17, "greatest_eV": {"here": 0.92, "at_the_same_sites_in_the_perfect_film": 0.89}, "number_over_+0.8_eV": {"here": 3, "at_the_same_sites_in_the_perfect_film": 3}}, "rough_addition_to_the_shifts_beside_the_defect_if_it_were_alone,_with_no_background_or_free_carriers,_as_a_point_charge_in_the_film's_calculated_static_permittivity_eV": 0.17, "mean_seconds_for_one_hole_on_16_vCPUs,_with_the_last_two_starting_from_r²SCAN's_orbitals": {"the start in PBEsol": 216, "r²SCAN": 332, "LAK": 545, "HSE06": 2143}, "run_times": ["r²SCAN ground state, with core levels and field gradients, in VASP, 2 runs (180 to 181 atoms): 652 to 745 s each on 16 vCPUs (AMD EPYC).", "single points with a core hole in r²SCAN, then LAK, then HSE06, in VASP, 2 runs (181 atoms): 2,525 to 3,952 s each on 16 vCPUs (AMD EPYC).", "LAK ground state, with core levels and field gradients, in VASP (181 atoms): 786 s on 16 vCPUs (Intel Xeon).", "HSE06 ground state, with core levels and field gradients, in VASP (181 atoms): 3,144 s on 16 vCPUs (Intel Xeon)."]}